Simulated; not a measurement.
{"material": "Ia-3 AgSbF₆(100) on P2₁3 FeSi(100)", "family": "junctions of semiconductors and insulators", "design": {"substrate": "FeSi", "film": "AgSbF6", "fit": 1}, "method": "One abrupt interface between two stoichiometric slabs in vacuum, at 0 K, with the film strained to the substrate. Indices are on the axes of each space group's standard setting. Each crystal was relaxed beforehand in r²SCAN+rVV10 in VASP. The learned potential PET-MAD ranked its faces and endings, and with D3 chose the arrangement, and but for magnetic metals and some other magnets set the film's thinning and inner displacements and each slab's far face, which DFT holds as they are. r²SCAN+rVV10 in our DFT code (PAW, 480 eV, dipole correction) relaxed up to 6 Å on each side of the interface, and the same atoms of each slab alone, for up to three pairs of endings. The values are those of the pair with the highest work of separation less the cost of its two cuts, which is the potential's less what the bare slabs gain in DFT. Band edges are those of the unstrained bulk crystals in HSE06, plus any spin–orbit shift from r²SCAN in VASP, lined up by the atoms' potentials in each slab's middle, and followed to the interface along any field there.", "check_against_measurements": {"summary": "The valence offsets were compared with published measurements on 103 pairs, whatever face was measured, and the conduction offsets on 40, many of them derived from measured gaps. They were 0.91 and 0.93 eV off (root mean square). Half of the valence offsets were within 0.38 eV, but 19 missed by over 1 eV, and the worst by 3.9 eV. Sorted afterwards, those with a face that is said to be made neutral by a partly filled plane, or with a warning of a field, did no better than predicting no change, and those with a gap of over 6 eV were about 1.2 eV off. The work and the dipole are unchecked. About a fifth of the library was added after this comparison: most of its magnets, ordered alloys and semimetals, every crystal of over 24 atoms, and those with Pr, Nd or a noble gas.", "properties": {"valence offset": {"bar": "missed, with a mean error in a change of 0.92 eV, against a bar of 0.35 and 1.76 for predicting no change", "least_change_taken_as_resolved": "0.95 eV"}, "conduction offset": {"bar": "missed, with a mean error in a change of 0.70 eV, against a bar of 0.35 and 1.42 for predicting no change", "least_change_taken_as_resolved": "0.95 eV"}}}, "warnings": ["FeSi is taken to have no magnetic order, and so has no spin here, whether or not r²SCAN would give it a moment.", "Only those faces of AgSbF₆ that have small cells were tried, so it may have one of lower energy.", "Nothing tests how far the two crystals would react in time, or whether this interface could be grown. Other faces, endings or oxygen contents can give very different values."], "caution": "Some of these results are doubtful; see the notes after them.", "substrate": {"formula": "FeSi", "space_group": "P2_13", "lattice_lengths_A": [4.399, 4.399, 4.399], "face": "(100)", "cells_in_the_ending": 1, "outer_planes_before_relaxing": "FeSi, FeSi at 0.9 Å, FeSi at 2.2 Å", "on_the_relaxed_bare_face": "each element's outermost atom lies at a depth of 0.0 Å for Si and 0.0 Å for Fe", "hse06_gap_eV": 1.46, "r2scan_rvv10_gap_without_spin_orbit_coupling_eV": 0.33, "spin_orbit_coupling_included": false, "bare_ionisation_energy_eV": 5.31, "bare_electron_affinity_eV": 3.85}, "film": {"formula": "AgSbF6", "space_group": "Ia-3", "lattice_lengths_A": [9.587, 9.587, 9.587], "face": "(100)", "cells_in_the_ending": 1, "outer_planes_before_relaxing": "Ag₂, F₄ at 1.0 Å, F₄ at 1.3 Å, F₄ at 1.8 Å (the cut goes through a plane of Ag₄, and leaves it partly filled, with Ag₂)", "on_the_relaxed_bare_face": "each element's outermost atom lies at a depth of 0.0 Å for F, 0.2 Å for Ag and 1.4 Å for Sb", "note": "The lattice lengths are the unstrained crystal's, and the bare levels the strained film's.", "hse06_gap_eV": 3.34, "r2scan_rvv10_gap_without_spin_orbit_coupling_eV": 2.0, "spin_orbit_coupling_included": true, "bare_ionisation_energy_eV": 8.57, "bare_electron_affinity_eV": 5.23}, "fit": "1 cell of AgSbF₆(100) on 5 of FeSi(100), with [010] along [012], in 96.7 Å² and 348 atoms; the film is strained by +2.6% and +2.6% in the plane and −2.4% along its normal", "values": {"valence_offset_eV": -2.5, "conduction_offset_eV": -0.62, "work_of_separation_J_per_m2": 1.0, "shortest_distance_across_A": 2.1, "interface_dipole_eV": 0.76, "alignment": "staggered (type II), with the lower conduction edge in AgSbF₆ and the higher valence edge in FeSi"}, "standard_errors": {"valence_offset_eV": 0.2, "conduction_offset_eV": 0.2, "interface_dipole_eV": 0.2}, "definitions": {"valence_offset_eV": "The film's valence edge less the substrate's.", "conduction_offset_eV": "The film's conduction edge less the substrate's.", "work_of_separation_J_per_m2": "The energy to part the interface into two relaxed slabs, with the film still strained.", "shortest_distance_across_A": "The shortest distance between an atom of the substrate and one of the film.", "interface_dipole_eV": "How far joining raises the film's levels against the substrate's, from where a common vacuum level puts them.", "standard_errors": "Rough allowances for tied endings, a field in a slab, charge in r²SCAN's bands or a semimetal's gap on the k-mesh. They aren't statistical, and leave out the method's own error."}, "search": ["the learned potential PET-MAD, with D3's dispersion, relaxed 64 placings, and has a work of separation of 1.21 J/m² for this one", "FeSi ends, before relaxing and in one cell of its face, in FeSi, FeSi at 0.9 Å, FeSi at 2.2 Å", "AgSbF₆ ends, before relaxing and in one cell of its face, in Ag₂, F₄ at 1.0 Å, F₄ at 1.3 Å, F₄ at 1.8 Å (the cut goes through a plane of Ag₄, and leaves it partly filled, with Ag₂)"], "other_endings": [], "bonding": "shortest distance across 2.10 Å (F–Fe, the film's atom first); contacts within 1.17 times their covalent radii and 0.7 Å of both atoms' shortest: F–Fe 3.1 per nm² at 2.10–2.13 Å, Ag–Si 3.1 per nm² at 2.55–2.69 Å, Ag–Fe 3.1 per nm² at 2.59–2.72 Å", "structure": {"cell_A": [[4.399, 8.797, 0.0], [-8.797, 4.399, 0.0], [0.0, 0.0, 56.0]], "symbols": "Fe Si Si Fe Fe Si Si Fe Fe Si Si Fe Fe Si Si Fe Fe Si Si Fe Fe Si Si Fe Fe Si Si Fe Fe Si Si Fe Fe Si Si Fe Fe Si Si Fe Fe Si Si Fe Fe Si Si Fe Fe Si Si Fe Fe Si Si Fe Fe Si Si Fe Fe Si Si Fe Fe Si Si Fe Fe Si Si Fe Fe Si Si Fe Fe Si Si Fe Fe Si Si Fe Fe Si Si Fe Fe Si Si Fe Fe Si Si Fe Fe Si Si Fe Fe Si Si Fe Fe Si Si Fe Fe Si Si Fe Fe Si Si Fe Fe Si Si Fe Fe Si Si Fe Fe Si Si Fe Fe Si Si Fe Fe Si Si Fe Fe Si Si Fe Fe Si Si Fe Fe Si Si Fe Fe Si Si Fe Fe Si Si Fe Fe Si Si Fe Fe Si Si Fe Fe Si Si Fe Fe Si Si Fe Fe Si Si Fe Fe Si Si Fe Fe Si Si Fe Fe Si Si Fe Fe Si Si Fe Fe Si Si Fe Fe Si Si Fe Fe Si Si Fe Fe Si Si Fe Fe Si Si Fe Fe Si Si Fe Fe Si Si Fe Ag Ag F F F F F F F F F F F F Sb Sb Sb Sb F F F F F F F F F F F F Ag Ag Ag Ag F F F F F F F F F F F F Sb Sb Sb Sb F F F F F F F F F F F F Ag Ag Ag Ag F F F F F F F F F F F F Sb Sb Sb Sb F F F F F F F F F F F F Ag Ag Ag Ag F F F F F F F F F F F F Sb Sb Sb Sb F F F F F F F F F F F F Ag Ag", "substrate_atoms": 220, "positions_from_the_learned_potential_A": [[-2.71, 7.01, 7.08], [-0.51, 6.18, 7.05], [-2.6, 4.8, 7.71], [-0.46, 8.34, 7.92], [-3.92, 6.09, 9.15], [-1.79, 7.0, 9.19], [-4.0, 8.39, 10.02], [-1.71, 4.89, 10.11], [-2.69, 7.09, 11.31], [-0.41, 6.2, 11.4], [-2.6, 4.8, 12.2], [-0.5, 8.3, 12.29], [-3.9, 6.1, 13.5], [-1.8, 7.0, 13.6], [-4.0, 8.4, 14.4], [-1.7, 4.9, 14.49], [-2.7, 7.09, 15.7], [-0.4, 6.2, 15.8], [-2.6, 4.8, 16.6], [-0.5, 8.3, 16.69], [-3.9, 6.1, 17.9], [-1.8, 7.0, 17.99], [-4.0, 8.4, 18.8], [-1.7, 4.9, 18.89], [-2.7, 7.09, 20.1], [-0.4, 6.2, 20.19], [-2.6, 4.8, 21.0], [-0.5, 8.3, 21.09], [-3.9, 6.1, 22.3], [-1.8, 7.0, 22.39], [-4.0, 8.4, 23.2], [-1.7, 4.9, 23.29], [-2.7, 7.09, 24.5], [-0.4, 6.2, 24.59], [-2.61, 4.8, 25.39], [-0.5, 8.3, 25.48], [-3.91, 6.1, 26.7], [-1.8, 7.01, 26.78], [-4.02, 8.39, 27.65], [-1.72, 4.91, 27.63], [-2.66, 7.05, 28.87], [-0.42, 6.24, 29.07], [-2.73, 4.84, 29.76], [-0.55, 8.44, 29.8], [-2.71, 11.41, 7.08], [-0.51, 10.58, 7.05], [-2.6, 9.2, 7.71], [-4.86, 3.94, 7.92], [-3.92, 10.49, 9.15], [-1.79, 11.4, 9.19], [-4.0, 12.79, 10.02], [-1.71, 9.29, 10.11], [-2.69, 11.49, 11.31], [-0.41, 10.59, 11.4], [-2.6, 9.2, 12.2], [-4.9, 3.9, 12.29], [-3.9, 10.5, 13.5], [-1.8, 11.4, 13.6], [-4.0, 12.79, 14.4], [-1.7, 9.29, 14.49], [-2.7, 11.49, 15.7], [-0.4, 10.6, 15.8], [-2.6, 9.2, 16.6], [-4.9, 3.9, 16.69], [-3.9, 10.5, 17.9], [-1.8, 11.4, 17.99], [-4.0, 12.79, 18.8], [-1.7, 9.29, 18.89], [-2.7, 11.49, 20.1], [-0.4, 10.6, 20.19], [-2.6, 9.2, 21.0], [-4.9, 3.9, 21.09], [-3.9, 10.5, 22.3], [-1.8, 11.4, 22.39], [-4.0, 12.79, 23.2], [-1.7, 9.29, 23.29], [-2.7, 11.49, 24.5], [-0.4, 10.6, 24.59], [-2.61, 9.2, 25.39], [-4.89, 3.9, 25.48], [-3.91, 10.5, 26.69], [-1.8, 11.4, 26.77], [-4.02, 12.78, 27.64], [-1.75, 9.29, 27.63], [-2.67, 11.45, 28.86], [-0.42, 10.6, 29.03], [-2.73, 9.22, 29.77], [-4.93, 3.97, 29.76], [-7.11, 7.01, 7.08], [-4.91, 6.18, 7.05], [-7.0, 4.8, 7.71], [-4.86, 8.34, 7.92], [0.48, 1.69, 9.15], [-6.19, 7.0, 9.19], [0.4, 3.99, 10.02], [-6.11, 4.89, 10.11], [-7.09, 7.09, 11.31], [-4.81, 6.2, 11.4], [-7.0, 4.8, 12.2], [-4.9, 8.3, 12.29], [0.5, 1.7, 13.5], [-6.2, 7.0, 13.6], [0.4, 4.0, 14.4], [-6.1, 4.9, 14.49], [-7.09, 7.09, 15.7], [-4.8, 6.2, 15.8], [-7.0, 4.8, 16.6], [-4.9, 8.3, 16.69], [0.5, 1.7, 17.9], [-6.2, 7.0, 17.99], [0.4, 4.0, 18.8], [-6.1, 4.9, 18.89], [-7.09, 7.09, 20.1], [-4.8, 6.2, 20.19], [-7.0, 4.8, 21.0], [-4.9, 8.3, 21.09], [0.5, 1.7, 22.3], [-6.2, 7.0, 22.39], [0.4, 4.0, 23.2], [-6.1, 4.9, 23.29], [-7.09, 7.09, 24.5], [-4.8, 6.2, 24.59], [-7.01, 4.8, 25.39], [-4.89, 8.31, 25.49], [0.5, 1.7, 26.68], [-6.19, 7.0, 26.77], [0.41, 3.99, 27.58], [-6.12, 4.9, 27.65], [-7.04, 7.04, 28.86], [-4.79, 6.2, 29.08], [-7.1, 4.81, 29.74], [-4.96, 8.39, 29.82], [1.69, 7.01, 7.08], [-4.91, 10.58, 7.05], [1.8, 4.8, 7.71], [3.94, 8.34, 7.92], [0.48, 6.09, 9.15], [2.6, 7.0, 9.19], [0.4, 8.39, 10.02], [-6.11, 9.29, 10.11], [1.71, 7.09, 11.31], [-4.81, 10.59, 11.4], [1.8, 4.8, 12.2], [3.9, 8.3, 12.29], [0.5, 6.1, 13.5], [2.6, 7.0, 13.6], [0.4, 8.4, 14.4], [-6.1, 9.29, 14.49], [1.7, 7.09, 15.7], [-4.8, 10.6, 15.8], [1.8, 4.8, 16.6], [3.9, 8.3, 16.69], [0.5, 6.1, 17.9], [2.6, 7.0, 17.99], [0.4, 8.4, 18.8], [-6.1, 9.29, 18.89], [1.7, 7.09, 20.1], [-4.8, 10.6, 20.19], [1.8, 4.8, 21.0], [3.9, 8.3, 21.09], [0.5, 6.1, 22.3], [2.6, 7.0, 22.39], [0.4, 8.4, 23.2], [-6.1, 9.29, 23.29], [1.7, 7.09, 24.5], [-4.8, 10.6, 24.59], [1.79, 4.8, 25.39], [3.91, 8.31, 25.49], [0.49, 6.11, 26.69], [2.61, 7.0, 26.77], [0.36, 8.39, 27.61], [-6.11, 9.31, 27.65], [1.72, 7.07, 28.85], [-4.79, 10.61, 29.09], [1.65, 4.81, 29.71], [3.84, 8.43, 29.83], [-2.71, 2.61, 7.08], [-0.51, 1.78, 7.05], [1.8, 9.2, 7.71], [-0.46, 3.94, 7.92], [0.48, 10.49, 9.15], [-1.79, 2.6, 9.19], [-4.0, 3.99, 10.02], [2.69, 9.29, 10.11], [-2.69, 2.69, 11.31], [-0.41, 1.8, 11.4], [1.8, 9.2, 12.2], [-0.5, 3.9, 12.29], [0.5, 10.5, 13.5], [-1.8, 2.6, 13.6], [-4.0, 4.0, 14.4], [2.7, 9.29, 14.49], [-2.7, 2.7, 15.7], [-0.4, 1.8, 15.8], [1.8, 9.2, 16.6], [-0.5, 3.9, 16.69], [0.5, 10.5, 17.9], [-1.8, 2.6, 17.99], [-4.0, 4.0, 18.8], [2.7, 9.29, 18.89], [-2.7, 2.7, 20.1], [-0.4, 1.8, 20.19], [1.8, 9.2, 21.0], [-0.5, 3.9, 21.09], [0.5, 10.5, 22.3], [-1.8, 2.6, 22.39], [-4.0, 4.0, 23.2], [2.7, 9.29, 23.29], [-2.7, 2.7, 24.5], [-0.4, 1.8, 24.59], [1.79, 9.2, 25.39], [-0.49, 3.91, 25.48], [0.49, 10.5, 26.69], [-1.8, 2.61, 26.77], [-4.01, 3.99, 27.61], [2.68, 9.31, 27.63], [-2.66, 2.68, 28.86], [-0.36, 1.79, 29.03], [1.65, 9.24, 29.67], [-0.52, 4.0, 29.67], [-5.18, 4.14, 48.74], [-2.67, 9.12, 48.75], [-0.6, 10.2, 48.95], [1.83, 4.36, 48.91], [-2.86, 11.87, 48.95], [-0.89, 4.49, 48.91], [-2.6, 2.33, 48.5], [-1.39, 7.13, 48.72], [-6.46, 6.12, 48.71], [-5.25, 10.93, 48.51], [1.32, 8.4, 48.16], [-0.38, 0.47, 48.16], [-3.33, 5.37, 48.25], [-4.52, 7.89, 48.23], [0.68, 10.02, 47.49], [-4.13, 12.04, 47.5], [-1.55, 5.61, 47.57], [-6.31, 7.65, 47.56], [-4.55, 2.83, 46.78], [-3.3, 10.44, 46.79], [0.17, 5.93, 46.84], [0.76, 2.93, 46.84], [-0.68, 9.07, 46.53], [-1.83, 4.15, 46.37], [-6.03, 9.1, 46.36], [-7.18, 4.19, 46.54], [1.84, 9.99, 45.99], [-5.54, 6.5, 46.23], [3.5, 7.67, 46.0], [-2.31, 6.76, 46.24], [1.65, 6.41, 44.99], [-0.72, 2.46, 45.0], [-5.28, 4.38, 44.98], [-2.61, 8.86, 44.98], [1.4, 3.27, 44.15], [-0.24, 10.97, 44.15], [-0.46, 5.57, 44.14], [-3.2, 11.09, 44.16], [-4.93, 8.72, 43.82], [-8.23, 4.9, 43.82], [0.4, 8.37, 43.82], [-2.93, 4.53, 43.83], [-5.35, 6.07, 43.28], [-2.52, 7.16, 43.28], [3.1, 7.37, 43.3], [-2.14, 1.49, 43.29], [-6.13, 7.72, 42.73], [-1.73, 5.52, 42.73], [-3.92, 12.13, 42.74], [0.48, 9.93, 42.73], [1.89, 4.97, 42.17], [-0.94, 3.88, 42.17], [-6.53, 3.69, 42.17], [-1.31, 9.57, 42.16], [-7.32, 6.72, 41.62], [-4.0, 10.57, 41.64], [-3.84, 2.69, 41.63], [-0.53, 6.51, 41.63], [-4.86, 7.76, 41.31], [1.2, 8.88, 41.31], [-3.0, 5.48, 41.3], [4.16, 8.77, 41.31], [-5.03, 4.42, 40.38], [-2.83, 8.83, 40.39], [1.57, 6.63, 40.39], [-0.63, 2.23, 40.39], [-0.8, 9.87, 39.47], [1.96, 4.37, 39.47], [-2.66, 12.16, 39.46], [-1.0, 4.49, 39.48], [-2.73, 2.12, 39.14], [-1.63, 7.1, 39.14], [-6.2, 6.17, 39.14], [-5.13, 11.13, 39.15], [1.25, 8.27, 38.6], [-0.32, 0.56, 38.61], [-3.5, 5.17, 38.62], [-4.34, 8.08, 38.61], [0.47, 9.92, 38.05], [-3.93, 12.11, 38.05], [-1.72, 5.53, 38.06], [-6.12, 7.73, 38.05], [-4.71, 2.77, 37.49], [-3.14, 10.47, 37.49], [0.07, 5.89, 37.49], [0.89, 2.97, 37.48], [-0.73, 8.92, 36.94], [-1.8, 3.97, 36.96], [-6.04, 9.28, 36.95], [-7.13, 4.31, 36.95], [1.74, 9.96, 36.63], [-5.4, 6.69, 36.63], [3.6, 7.68, 36.62], [-2.44, 6.57, 36.63], [1.5, 6.83, 35.9], [-0.62, 2.19, 35.83], [-4.92, 4.48, 35.85], [-2.94, 8.73, 35.8], [-7.29, 7.26, 34.7], [-0.31, 10.98, 34.73], [-0.35, 5.36, 34.82], [-3.57, 10.95, 34.91], [-4.86, 8.45, 34.33], [0.13, 0.4, 34.41], [0.1, 8.28, 34.39], [-2.85, 4.25, 34.54], [-5.16, 5.85, 33.73], [-2.43, 6.89, 33.87], [2.8, 7.27, 33.73], [1.79, 9.96, 33.27], [-6.07, 7.45, 33.27], [-1.65, 5.23, 33.45], [-4.1, 11.98, 33.44], [-0.13, 9.8, 33.27], [1.87, 4.7, 32.82], [-0.88, 3.52, 32.96], [-6.73, 3.59, 32.98], [-1.99, 9.53, 33.19], [-7.24, 6.53, 32.1], [-4.23, 10.48, 32.28], [-4.51, 2.41, 31.97], [-0.48, 6.0, 32.18], [-4.85, 7.73, 31.75], [0.02, 8.53, 31.78], [-2.91, 4.99, 32.0], [4.13, 8.62, 31.87], [2.09, 6.64, 31.42], [-1.7, 2.1, 31.31]], "relaxed_positions_A": [[-2.71, 7.01, 7.08], [-0.51, 6.18, 7.05], [-2.6, 4.8, 7.71], [-0.46, 8.34, 7.92], [-3.92, 6.09, 9.15], [-1.79, 7.0, 9.19], [-4.0, 8.39, 10.02], [-1.71, 4.89, 10.11], [-2.69, 7.09, 11.31], [-0.41, 6.2, 11.4], [-2.6, 4.8, 12.2], [-0.5, 8.3, 12.29], [-3.9, 6.1, 13.5], [-1.8, 7.0, 13.6], [-4.0, 8.4, 14.4], [-1.7, 4.9, 14.49], [-2.7, 7.09, 15.7], [-0.4, 6.2, 15.8], [-2.6, 4.8, 16.6], [-0.5, 8.3, 16.69], [-3.9, 6.1, 17.9], [-1.8, 7.0, 17.99], [-4.0, 8.4, 18.8], [-1.7, 4.9, 18.89], [-2.7, 7.09, 20.1], [-0.4, 6.2, 20.19], [-2.6, 4.8, 21.0], [-0.5, 8.3, 21.09], [-3.9, 6.1, 22.3], [-1.8, 7.0, 22.39], [-4.0, 8.4, 23.2], [-1.7, 4.9, 23.29], [-2.7, 7.09, 24.5], [-0.4, 6.2, 24.59], [-2.61, 4.8, 25.39], [-0.5, 8.3, 25.48], [-3.91, 6.11, 26.69], [-1.81, 7.02, 26.79], [-4.0, 8.4, 27.65], [-1.71, 4.91, 27.63], [-2.67, 7.05, 28.88], [-0.43, 6.22, 29.07], [-2.69, 4.81, 29.73], [-0.5, 8.43, 29.84], [-2.71, 11.41, 7.08], [-0.51, 10.58, 7.05], [-2.6, 9.2, 7.71], [-4.86, 3.94, 7.92], [-3.92, 10.49, 9.15], [-1.79, 11.4, 9.19], [-4.0, 12.79, 10.02], [-1.71, 9.29, 10.11], [-2.69, 11.49, 11.31], [-0.41, 10.59, 11.4], [-2.6, 9.2, 12.2], [-4.9, 3.9, 12.29], [-3.9, 10.5, 13.5], [-1.8, 11.4, 13.6], [-4.0, 12.79, 14.4], [-1.7, 9.29, 14.49], [-2.7, 11.49, 15.7], [-0.4, 10.6, 15.8], [-2.6, 9.2, 16.6], [-4.9, 3.9, 16.69], [-3.9, 10.5, 17.9], [-1.8, 11.4, 17.99], [-4.0, 12.79, 18.8], [-1.7, 9.29, 18.89], [-2.7, 11.49, 20.1], [-0.4, 10.6, 20.19], [-2.6, 9.2, 21.0], [-4.9, 3.9, 21.09], [-3.9, 10.5, 22.3], [-1.8, 11.4, 22.39], [-4.0, 12.79, 23.2], [-1.7, 9.29, 23.29], [-2.7, 11.49, 24.5], [-0.4, 10.6, 24.59], [-2.61, 9.2, 25.4], [-4.89, 3.9, 25.48], [-3.91, 10.5, 26.69], [-1.8, 11.41, 26.79], [-3.99, 12.8, 27.63], [-1.73, 9.3, 27.64], [-2.67, 11.45, 28.87], [-0.43, 10.59, 29.03], [-2.69, 9.2, 29.77], [-4.88, 3.97, 29.76], [-7.11, 7.01, 7.08], [-4.91, 6.18, 7.05], [-7.0, 4.8, 7.71], [-4.86, 8.34, 7.92], [0.48, 1.69, 9.15], [-6.19, 7.0, 9.19], [0.4, 3.99, 10.02], [-6.11, 4.89, 10.11], [-7.09, 7.09, 11.31], [-4.81, 6.2, 11.4], [-7.0, 4.8, 12.2], [-4.9, 8.3, 12.29], [0.5, 1.7, 13.5], [-6.2, 7.0, 13.6], [0.4, 4.0, 14.4], [-6.1, 4.9, 14.49], [-7.09, 7.09, 15.7], [-4.8, 6.2, 15.8], [-7.0, 4.8, 16.6], [-4.9, 8.3, 16.69], [0.5, 1.7, 17.9], [-6.2, 7.0, 17.99], [0.4, 4.0, 18.8], [-6.1, 4.9, 18.89], [-7.09, 7.09, 20.1], [-4.8, 6.2, 20.19], [-7.0, 4.8, 21.0], [-4.9, 8.3, 21.09], [0.5, 1.7, 22.3], [-6.2, 7.0, 22.39], [0.4, 4.0, 23.2], [-6.1, 4.9, 23.29], [-7.09, 7.09, 24.5], [-4.8, 6.2, 24.59], [-7.0, 4.8, 25.4], [-4.89, 8.31, 25.49], [0.5, 1.7, 26.68], [-6.19, 7.02, 26.78], [0.42, 4.0, 27.59], [-6.1, 4.91, 27.63], [-7.06, 7.05, 28.86], [-4.81, 6.19, 29.08], [-7.03, 4.8, 29.74], [-4.94, 8.39, 29.85], [1.69, 7.01, 7.08], [-4.91, 10.58, 7.05], [1.8, 4.8, 7.71], [3.94, 8.34, 7.92], [0.48, 6.09, 9.15], [2.6, 7.0, 9.19], [0.4, 8.39, 10.02], [-6.11, 9.29, 10.11], [1.71, 7.09, 11.31], [-4.81, 10.59, 11.4], [1.8, 4.8, 12.2], [3.9, 8.3, 12.29], [0.5, 6.1, 13.5], [2.6, 7.0, 13.6], [0.4, 8.4, 14.4], [-6.1, 9.29, 14.49], [1.7, 7.09, 15.7], [-4.8, 10.6, 15.8], [1.8, 4.8, 16.6], [3.9, 8.3, 16.69], [0.5, 6.1, 17.9], [2.6, 7.0, 17.99], [0.4, 8.4, 18.8], [-6.1, 9.29, 18.89], [1.7, 7.09, 20.1], [-4.8, 10.6, 20.19], [1.8, 4.8, 21.0], [3.9, 8.3, 21.09], [0.5, 6.1, 22.3], [2.6, 7.0, 22.39], [0.4, 8.4, 23.2], [-6.1, 9.29, 23.29], [1.7, 7.09, 24.5], [-4.8, 10.6, 24.59], [1.8, 4.8, 25.4], [3.91, 8.3, 25.48], [0.5, 6.11, 26.69], [2.61, 7.01, 26.78], [0.38, 8.4, 27.62], [-6.1, 9.32, 27.66], [1.72, 7.06, 28.86], [-4.79, 10.61, 29.08], [1.65, 4.8, 29.71], [3.91, 8.43, 29.87], [-2.71, 2.61, 7.08], [-0.51, 1.78, 7.05], [1.8, 9.2, 7.71], [-0.46, 3.94, 7.92], [0.48, 10.49, 9.15], [-1.79, 2.6, 9.19], [-4.0, 3.99, 10.02], [2.69, 9.29, 10.11], [-2.69, 2.69, 11.31], [-0.41, 1.8, 11.4], [1.8, 9.2, 12.2], [-0.5, 3.9, 12.29], [0.5, 10.5, 13.5], [-1.8, 2.6, 13.6], [-4.0, 4.0, 14.4], [2.7, 9.29, 14.49], [-2.7, 2.7, 15.7], [-0.4, 1.8, 15.8], [1.8, 9.2, 16.6], [-0.5, 3.9, 16.69], [0.5, 10.5, 17.9], [-1.8, 2.6, 17.99], [-4.0, 4.0, 18.8], [2.7, 9.29, 18.89], [-2.7, 2.7, 20.1], [-0.4, 1.8, 20.19], [1.8, 9.2, 21.0], [-0.5, 3.9, 21.09], [0.5, 10.5, 22.3], [-1.8, 2.6, 22.39], [-4.0, 4.0, 23.2], [2.7, 9.29, 23.29], [-2.7, 2.7, 24.5], [-0.4, 1.8, 24.59], [1.79, 9.2, 25.4], [-0.49, 3.91, 25.48], [0.49, 10.5, 26.69], [-1.8, 2.61, 26.78], [-3.99, 4.0, 27.6], [2.71, 9.31, 27.65], [-2.69, 2.66, 28.87], [-0.35, 1.79, 29.02], [1.71, 9.19, 29.68], [-0.5, 3.98, 29.71], [-5.22, 4.07, 48.84], [-2.71, 9.05, 48.85], [-0.64, 10.13, 49.06], [1.8, 4.29, 49.02], [-2.89, 11.8, 49.06], [-0.92, 4.42, 49.01], [-2.64, 2.26, 48.61], [-1.42, 7.06, 48.83], [-6.49, 6.06, 48.82], [-5.29, 10.86, 48.62], [1.28, 8.33, 48.26], [-0.42, 0.4, 48.27], [-3.37, 5.3, 48.36], [-4.56, 7.82, 48.34], [0.64, 9.95, 47.6], [-4.17, 11.97, 47.61], [-1.59, 5.54, 47.68], [-6.35, 7.58, 47.67], [-4.59, 2.76, 46.89], [-3.34, 10.37, 46.9], [0.13, 5.86, 46.94], [0.72, 2.86, 46.95], [-0.72, 9.0, 46.64], [-1.87, 4.08, 46.48], [-6.07, 9.04, 46.47], [-7.22, 4.12, 46.64], [1.8, 9.92, 46.1], [-5.58, 6.43, 46.34], [3.46, 7.6, 46.11], [-2.35, 6.69, 46.35], [1.62, 6.34, 45.1], [-0.76, 2.39, 45.1], [-5.32, 4.32, 45.08], [-2.65, 8.79, 45.09], [1.36, 3.2, 44.25], [-0.28, 10.9, 44.26], [-0.5, 5.5, 44.25], [-3.24, 11.02, 44.27], [-4.97, 8.65, 43.93], [-8.27, 4.83, 43.93], [0.36, 8.3, 43.93], [-2.97, 4.46, 43.94], [-5.39, 6.0, 43.38], [-2.55, 7.09, 43.39], [3.06, 7.3, 43.41], [-2.17, 1.42, 43.39], [-6.17, 7.65, 42.83], [-1.77, 5.45, 42.83], [-3.95, 12.06, 42.84], [0.44, 9.86, 42.84], [1.85, 4.9, 42.28], [-0.97, 3.81, 42.28], [-6.57, 3.62, 42.28], [-1.34, 9.5, 42.27], [-7.36, 6.65, 41.73], [-4.04, 10.5, 41.75], [-3.88, 2.62, 41.74], [-0.57, 6.44, 41.73], [-4.89, 7.7, 41.42], [1.16, 8.82, 41.41], [-3.03, 5.41, 41.41], [4.12, 8.7, 41.42], [-5.06, 4.35, 40.49], [-2.87, 8.76, 40.5], [1.53, 6.56, 40.49], [-0.67, 2.16, 40.49], [-0.84, 9.8, 39.57], [1.92, 4.3, 39.58], [-2.7, 12.09, 39.57], [-1.04, 4.42, 39.59], [-2.77, 2.05, 39.25], [-1.67, 7.03, 39.25], [-6.24, 6.1, 39.25], [-5.17, 11.06, 39.26], [1.21, 8.2, 38.7], [-0.35, 0.49, 38.71], [-3.54, 5.1, 38.73], [-4.37, 8.02, 38.71], [0.43, 9.85, 38.15], [-3.97, 12.05, 38.16], [-1.75, 5.46, 38.16], [-6.16, 7.66, 38.16], [-4.75, 2.7, 37.6], [-3.17, 10.4, 37.6], [0.03, 5.82, 37.6], [0.86, 2.9, 37.59], [-0.76, 8.85, 37.05], [-1.84, 3.91, 37.07], [-6.08, 9.22, 37.06], [-7.17, 4.24, 37.05], [1.7, 9.9, 36.74], [-5.44, 6.62, 36.74], [3.56, 7.61, 36.73], [-2.47, 6.5, 36.74], [1.48, 6.7, 35.89], [-0.71, 2.28, 35.72], [-5.08, 4.39, 35.79], [-2.89, 8.7, 35.78], [-7.3, 7.31, 34.82], [-0.27, 10.92, 34.88], [-0.4, 5.33, 34.95], [-3.55, 10.97, 35.03], [-4.89, 8.48, 34.44], [0.15, 0.39, 34.54], [0.11, 8.25, 34.53], [-2.89, 4.31, 34.74], [-5.2, 5.9, 33.84], [-2.42, 6.91, 34.03], [2.83, 7.26, 33.87], [1.8, 9.92, 33.4], [-6.1, 7.5, 33.36], [-1.7, 5.23, 33.57], [-4.09, 11.98, 33.53], [-0.1, 9.75, 33.4], [1.85, 4.75, 32.95], [-0.99, 3.48, 33.16], [-6.7, 3.6, 33.13], [-1.96, 9.52, 33.39], [-7.29, 6.55, 32.25], [-4.18, 10.48, 32.39], [-4.51, 2.39, 32.16], [-0.5, 5.97, 32.33], [-4.89, 7.75, 31.86], [-0.03, 8.51, 31.92], [-3.01, 5.03, 32.21], [4.12, 8.59, 31.97], [2.13, 6.65, 31.38], [-1.72, 2.15, 31.31]], "largest_force_eV_per_A": 0.058}, "notes_on_the_results": {"warnings": ["Alone, the slab of FeSi has states deep in its gap, as a face that isn't fully reconstructed does. Its bare levels, the dipole and the work may therefore be far from a real surface's, and so may the line-up where the crystals hardly bond.", "AgSbF₆'s bare levels, and so the dipole, are those of its partly filled plane, and may be far from a real surface's. So may the line-up, where the crystals hardly bond.", "In r²SCAN's narrower gaps the two crystals' bands overlap, so charge that passes between them may make the offsets too small.", "The joined cell has rearranged, moving an atom of F in AgSbF₆ by 1.2 Å, and another search could end elsewhere.", "AgSbF₆ relaxed to a volume 6% under that of the measured structure from which it started."]}, "run_times": ["structure search with the learned potential PET-MAD and D3 (348 atoms): 1,828 s on 16 vCPUs (AMD EPYC).", "r²SCAN+rVV10 potentials and edges of a bulk crystal in our DFT code, 2 runs (8 to 32 atoms): 6 to 9 s each on 16 vCPUs (AMD EPYC).", "HSE06 band edges of a bulk crystal in our DFT code (8 atoms): 10 s on 16 vCPUs (AMD EPYC).", "HSE06 band edges of a bulk crystal in our DFT code (32 atoms): 10 s on 60 vCPUs (AMD EPYC).", "r²SCAN+rVV10 relaxation of a slab in our DFT code, 3 runs (128 to 348 atoms): 247 to 2,286 s each on 16 vCPUs (Intel Xeon).", "r²SCAN+rVV10 single point of a slab in our DFT code, 3 runs (128 to 348 atoms): 75 to 689 s each on 16 vCPUs (Intel Xeon)."]}